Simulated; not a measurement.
{"formula": "Tl5AsBr8", "space_group": "F-43m", "property": "Bader charges", "method": {"name": "r²SCAN+rVV10, with Bader's analysis of the density", "program": "our DFT code", "known_error": "In our tests on over 100 crystals, our DFT code's and VASP's mean charges of an element differed by 0.01 e in the median, and by about 0.3 e at most, in perchlorates, where our DFT code's match a calculation with all the electrons."}, "notes": ["Sites are numbered by element in the order of the structure's list, and are given only where an element's atoms differ by 0.05 e or more.", "A Bader charge is not an oxidation state: in a salt it's usually smaller, and in an alloy it also counts how the atoms share the space.", "Our own script averages the atoms' charges, and gives any maximum of the density on a bond between two like atoms of a non-metal or metalloid to those atoms.", "The values leave out spin–orbit coupling.", "The remaining notes are on the crystal's structure and ground state.", "Without spin–orbit coupling, the gap in r²SCAN+rVV10 of a halide of Tl or Pb is typically about 10% too narrow."], "values": {"mean_charges_e": {"Tl": 0.67, "As": 1.02, "Br": -0.55}, "charges_of_unlike_sites_e": {"Br1": -0.46, "Br2": -0.64}, "mean_basin_volumes_Å3": {"Tl": 34.5, "As": 20.6, "Br": 42.3}}, "structure": {"cell": {"a": 13.106}, "sites": [["Tl", "4a", 0, 0, 0], ["Tl", "16e", 0.6243, 0.6243, 0.6243], ["As", "4c", 0.25, 0.25, 0.25], ["Br", "16e", 0.3608, 0.3608, 0.3608], ["Br", "16e", 0.8609, 0.8609, 0.8609]], "relaxed_in": "r²SCAN+rVV10", "starting_structure": "a calculated one from the Alexandria database"}, "ground_state": {"method": "r²SCAN+rVV10", "program": "our DFT code", "energy_above_hull_meV_per_atom": 130, "magnetic_order": "none"}, "notes_on_the_results": {"notes": ["The basins leave out 6% of the cell, where the density is under 0.001 electrons per bohr³."]}, "run_times": {"this_property": ["Our DFT code, r²SCAN+rVV10 single point with Bader charges (14 atoms, 4×4×4 k-mesh): 52 s on 4 vCPUs (Intel Xeon)."]}}